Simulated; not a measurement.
{"formula": "K5AuO2I2", "space_group": "Pbam", "property": "electric field gradients and quadrupole couplings", "method": {"name": "r²SCAN+rVV10", "program": "dft", "known_error": "These runs use's own PAW data, which differ from the ground state's."}, "notes": ["The gradients are for atoms at rest. Vzz is the tensor's principal value of largest size. A coupling is the size of eQVzz/h, for the isotope's tabulated quadrupole moment Q (Stone, IAEA, INDC(NDS)-0833, 2021). A site's number counts its element's sites in the structure's order.", "Spin–orbit coupling is left out, which can move the gradients at and beside Au and I. In our tests it moved some heavy elements' by next to nothing, and Bi's in Bi₂Se₃ by over half.", "The remaining notes are on the crystal's structure and ground state.", "In our tests on compounds of Rh, Ir, Pd, Pt or Au with oxygen or a halogen, the gap in r²SCAN+rVV10 was typically 30 to 50% narrower than HSE06's, which may itself be too wide."], "values": {"sites": {"K1": {"Vzz_1e21_V_per_m2": -5.25, "asymmetry": 0.13, "isotope": "39K", "quadrupole_coupling_size_MHz": 7.66, "highest_NQR_line_MHz": 3.84}, "K2": {"Vzz_1e21_V_per_m2": -5.56, "asymmetry": 0.23, "isotope": "39K", "quadrupole_coupling_size_MHz": 8.11, "highest_NQR_line_MHz": 4.09}, "K3": {"Vzz_1e21_V_per_m2": -5.39, "asymmetry": 0.03, "isotope": "39K", "quadrupole_coupling_size_MHz": 7.86, "highest_NQR_line_MHz": 3.93}, "Au": {"Vzz_1e21_V_per_m2": -55.0, "asymmetry": 0.12, "Vzz_axis": "towards a neighbouring O", "isotope": "197Au", "quadrupole_coupling_size_MHz": 727, "highest_NQR_line_MHz": 365}, "O": {"Vzz_1e21_V_per_m2": 10.8, "asymmetry": 0.03, "isotope": "17O", "quadrupole_coupling_size_MHz": 6.69, "highest_NQR_line_MHz": 2.01}, "I": {"Vzz_1e21_V_per_m2": 2.55, "asymmetry": 0.07, "isotope": "127I", "quadrupole_coupling_size_MHz": 42.4, "highest_NQR_line_MHz": 12.7}}}, "structure": {"cell": {"a": 7.131, "b": 13.928, "c": 5.459}, "sites": [["K", "2a", 0, 0, 0], ["K", "4g", 0.0966, 0.2608, 0], ["K", "4h", 0.1684, 0.6008, 0.5], ["Au", "2c", 0, 0.5, 0], ["O", "4g", 0.1837, 0.6108, 0], ["I", "4h", 0.1537, 0.8551, 0.5]], "relaxed_in": "r²SCAN+rVV10", "starting_structure": "a measured one from the Crystallography Open Database"}, "ground_state": {"method": "r²SCAN+rVV10", "program": "dft", "energy_above_hull_meV_per_atom": 0, "magnetic_order": "none"}, "notes_on_the_results": {"notes": ["Among the atoms of Au, Vzz lies along 2 different directions.", "By Löwdin's projections in the DFT code, Au's d orbitals hold 9.53 electrons, and dxy + dx²−y² − (dxz + dyz)/2 − dz² is +0.44, with z along the axis of Vzz. These counts move charge from anions to cations, so they compare only between sites with like neighbours, and to about 0.03 electron. A positive imbalance makes Vzz more positive, but uneven p orbitals, which aren't counted, often outweigh it.", "The gradient at Au is less sure than the known error says. Those of linear gold(I) were 11 to 38% too small, and those of square-planar gold(III) up to 1.9 mm/s off, most of all where the measured one is near zero."]}, "run_times": {"this_property": ["r²SCAN+rVV10 single point with electric field gradients (20 atoms, 80 k-points): 39 s on 4 vCPUs (Intel Xeon).", "r²SCAN+rVV10 single point (20 atoms, 80 k-points): 22 s on 16 vCPUs (AMD EPYC).", "Together these used 8.5 vCPU-minutes."]}}